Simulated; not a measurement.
{"material": "amorphous SiO₂/largely crystalline HfO₂ with an oxide layer of 75% Ta and 25% Pm", "family": "dipole layers between amorphous silica and largely crystalline hafnia", "design": {"dopant": "Pm", "codopant": "Ta", "share": 75}, "added_cations_1e14_per_cm2": {"Pm": 1.81, "Ta": 5.44}, "method": "Learned potentials made this structure. NEP89 quenched the two films, and PET-MAD relaxed them, and then, with every mass set to 25 u, melted the middle of the stack at 5000 K, held it at 3200 K for 4.5 ps, cooled it to 1400 K in 9 ps and then to 100 K, and relaxed it. r²SCAN in our DFT code at 500 eV (PAW, Γ point, dipole correction) then relaxed it for up to 12 steps, towards 0.12 eV/Å. Atoms tagged 0 stayed where the potentials put them, and those tagged 2 moved as one body. The undoped stacks' and crystalline oxides' values were calculated beforehand in our DFT code, with the same PAW files. A threshold shift is the vacuum step of a blank, which is the same stack with a layer of HfO₂, less this stack's. The learned potential is poor for open 4f shells, so it melted La in place of Pm, and only the DFT relaxation tells the two apart. There Pm is trivalent, with its 4f electrons held in the core, so their levels are left out of the gap.", "check_against_measurements": "This method missed its check: for six elements, differences between mean shifts were 0.32 V off, where 0.25 was allowed and predicting no change gives 0.44. That supports a large change's direction, and not its size. The other quantities are unchecked. No measured shift was compared for Pm.", "limits": "There is no silicon channel, gate metal or fixed charge, and the layer was put at the interface by hand. The potentials have no explicit long-range electrostatics. PET-MAD's energies favour large dipoles more than r²SCAN's do, so it probably exaggerates differences between layers. The slab's free faces can set its gap. The melt's height is fixed by an assumed volume for each oxide, which the added thickness mostly repeats.", "note": "This is one small glass. Its step scatters from glass to glass by 0.6 to 1.2 V, depending on the layer, so only the mean of many is a prediction. A state's shares are as our DFT code divides it among the atoms, and another division would give other shares.", "caution": "Some of these results are doubtful; see the notes after them.", "zero_of_the_shifts": "The blank only adds HfO₂ to HfO₂, which should shift nothing, yet its vacuum step lies 0.26 ± 0.05 V from that of the stack with no layer, for an unknown cause. So the zero of these shifts is unsure by about that much, and those from the blank were mostly more negative than the measured ones. This layer's mean shift is negative from the blank and positive from the stack with no layer, so the calculation doesn't show which way it moves a threshold.", "threshold_shift_of_all_cells_V": {"mean": -0.23, "standard_error": 0.068, "cells": 128, "mean_from_the_stack_with_no_layer": 0.035}, "r2SCAN": {"vacuum_step_hafnia_less_silica_eV": -1.599, "slab_gap_eV": 3.7, "highest_filled_state_shares": {"O": 0.92, "Si": 0.0, "Hf": 0.04, "Ta": 0.04, "Pm": 0.0}, "lowest_empty_state_shares": {"O": 0.35, "Si": 0.01, "Hf": 0.07, "Ta": 0.55, "Pm": 0.02}, "threshold_shift_V": -0.259, "largest_force_left_eV_per_angstrom": 0.127, "dopants": {"Pm": {"effective_coordination_number": 5.68, "oxygen_bond_angstrom": 2.412, "share_of_its_oxygens_on_Si": 0.36, "share_of_its_oxygens_on_Hf": 0.55}, "Ta": {"effective_coordination_number": 4.78, "oxygen_bond_angstrom": 1.92, "share_of_its_oxygens_on_Si": 0.19, "share_of_its_oxygens_on_Hf": 0.63}}, "Si_O_Si_bridges": 44, "oxygens_on_one_Si": 8, "O_O_bonds": 0}, "structure_from_the_learned_potentials": {"cell_angstrom": [10.5, 10.5, 30.0], "elements": "O O Si O Si O O O O O Si Si O O O O O O O Si O O Si O O O O O Si O O O O Si O Si O Si O O Si O O O Si O O O Si O Si Si Si Si Si O O O O O O O O O Si Si Si Si O Si O Si Hf O O O Hf Hf O O O O O O Hf Hf O O O O O O O O O O O O O O O Hf Hf O O Hf Hf O O Hf Hf O O O Hf O O Hf Hf Hf O Hf O O O O O Hf O O Hf Hf O Hf O O O O Hf Hf O O Hf Hf O Ta O Ta O O O Ta O O O O O Ta O Pm O Pm O O O Ta O Ta O O", "tags": "00010011011110000011101100110101000001010110010010111111110011111000000011221221212122212111122122222211211112222122112211212112221121111212111211111111111111111111111111", "positions_angstrom": [[3.497, 2.172, 6.504], [4.709, 10.22, 8.831], [0.591, 2.062, 8.866], [7.444, 2.59, 9.527], [2.102, 1.363, 6.514], [1.678, 7.81, 5.406], [0.814, 2.004, 10.458], [2.852, 3.452, 11.219], [9.574, 1.588, 8.522], [8.745, 0.663, 10.788], [6.816, 3.991, 10.007], [10.363, 6.425, 12.336], [5.431, 3.896, 10.866], [1.025, 2.388, 5.848], [9.637, 4.157, 6.597], [4.038, 8.484, 6.058], [7.383, 0.137, 8.473], [5.687, 0.768, 6.664], [5.152, 7.722, 10.803], [4.02, 4.531, 11.264], [10.11, 6.382, 10.745], [10.448, 8.305, 9.139], [4.573, 1.01, 9.798], [9.513, 5.268, 13.051], [1.365, 6.654, 7.786], [8.922, 6.267, 8.217], [7.864, 7.589, 10.235], [2.408, 7.941, 10.057], [2.509, 8.99, 6.164], [7.812, 4.579, 11.158], [2.26, 10.498, 5.639], [3.185, 0.975, 10.6], [4.19, 7.248, 8.434], [8.236, 1.189, 9.341], [9.948, 6.637, 5.871], [6.011, 10.142, 7.805], [7.526, 5.428, 6.177], [3.87, 7.21, 9.976], [5.747, 3.474, 6.578], [6.879, 9.305, 11.891], [4.978, 2.168, 7.118], [9.84, 7.829, 13.043], [1.458, 6.367, 12.671], [4.911, 2.234, 8.761], [9.001, 5.64, 6.725], [7.303, 4.036, 13.886], [5.216, 6.1, 6.538], [1.629, 1.094, 8.062], [2.538, 5.529, 13.538], [0.963, 3.523, 8.225], [6.695, 7.775, 11.4], [9.294, 7.154, 9.551], [6.201, 0.214, 12.223], [2.172, 2.008, 11.34], [8.359, 4.184, 12.669], [3.578, 5.66, 10.245], [3.956, 5.215, 12.757], [10.287, 10.197, 18.51], [6.573, 4.87, 8.631], [2.074, 9.091, 7.716], [9.212, 2.788, 12.46], [5.764, 0.976, 10.877], [9.9, 0.312, 13.147], [4.932, 0.107, 13.186], [8.842, 1.24, 12.299], [6.244, 4.941, 7.024], [4.938, 7.596, 7.066], [1.471, 7.997, 8.712], [6.199, 8.6, 7.338], [1.042, 6.544, 6.187], [1.518, 5.007, 5.904], [0.704, 3.779, 6.623], [1.047, 5.946, 18.855], [2.872, 0.713, 14.989], [6.342, 6.388, 22.779], [9.842, 3.865, 22.589], [6.482, 3.756, 20.518], [8.092, 5.273, 23.071], [8.088, 9.152, 24.525], [8.029, 2.598, 20.28], [6.342, 3.864, 22.587], [8.237, 5.026, 20.985], [2.841, 6.388, 22.781], [4.944, 8.124, 19.828], [4.591, 5.274, 23.071], [1.09, 0.025, 23.057], [8.095, 6.713, 24.591], [4.344, 6.645, 17.299], [9.841, 1.145, 22.771], [7.829, 7.776, 20.477], [3.042, 4.805, 18.741], [6.09, 0.559, 19.119], [4.444, 5.072, 20.97], [4.589, 9.153, 24.529], [4.592, 6.712, 24.594], [10.318, 2.358, 18.701], [6.339, 9.116, 22.575], [4.59, 3.899, 24.54], [9.842, 6.39, 22.769], [4.589, 1.457, 24.586], [9.842, 9.119, 22.573], [6.342, 7.863, 24.162], [4.513, 6.272, 19.264], [4.541, 10.276, 21.005], [2.841, 9.114, 22.575], [6.781, 3.363, 15.813], [9.788, 3.502, 20.49], [1.019, 10.017, 20.852], [8.392, 1.915, 16.893], [1.09, 5.273, 23.07], [9.842, 7.861, 24.156], [1.092, 3.899, 24.542], [1.091, 1.457, 24.588], [7.872, 9.43, 18.711], [2.841, 7.862, 24.162], [2.84, 1.14, 22.77], [5.306, 4.708, 15.761], [3.094, 5.114, 16.594], [9.841, 2.606, 24.169], [6.341, 2.606, 24.167], [2.837, 2.105, 18.879], [9.528, 9.112, 20.25], [8.09, 3.899, 24.543], [5.8, 2.972, 17.726], [2.84, 3.864, 22.586], [1.74, 6.748, 17.167], [4.772, 2.642, 20.301], [4.59, 0.024, 23.055], [1.086, 6.712, 24.591], [6.341, 1.14, 22.773], [8.689, 0.02, 17.361], [1.234, 0.961, 19.343], [8.091, 1.457, 24.59], [3.047, 8.99, 20.464], [1.117, 4.902, 20.714], [0.309, 2.29, 15.689], [7.78, 6.895, 17.584], [1.09, 9.152, 24.528], [2.868, 3.568, 20.46], [8.091, 0.027, 23.056], [8.169, 10.379, 21.016], [1.141, 2.342, 20.839], [6.423, 9.495, 20.341], [2.841, 2.606, 24.165], [1.78, 4.176, 13.971], [1.915, 2.397, 14.727], [2.551, 7.17, 19.768], [9.897, 3.395, 17.084], [6.406, 5.379, 19.258], [3.11, 3.167, 15.937], [1.058, 9.132, 15.073], [10.002, 9.28, 14.222], [4.348, 0.437, 17.061], [3.113, 6.296, 14.856], [6.054, 1.559, 15.278], [10.105, 7.301, 19.404], [7.375, 1.054, 12.952], [4.712, 0.284, 15.097], [1.85, 1.735, 12.877], [2.828, 8.656, 16.745], [8.512, 4.371, 16.341], [5.772, 6.65, 14.76], [6.738, 6.859, 12.712], [9.596, 4.818, 18.813], [1.008, 4.437, 17.156], [4.78, 1.648, 18.46], [8.778, 9.498, 15.62], [8.203, 6.351, 19.2], [2.569, 9.929, 18.792], [4.873, 8.921, 15.369]]}, "structure_after_r2SCAN": {"cell_angstrom": [10.5, 10.5, 30.0], "elements": "O O Si O Si O O O O O Si Si O O O O O O O Si O O Si O O O O O Si O O O O Si O Si O Si O O Si O O O Si O O O Si O Si Si Si Si Si O O O O O O O O O Si Si Si Si O Si O Si Hf O O O Hf Hf O O O O O O Hf Hf O O O O O O O O O O O O O O O Hf Hf O O Hf Hf O O Hf Hf O O O Hf O O Hf Hf Hf O Hf O O O O O Hf O O Hf Hf O Hf O O O O Hf Hf O O Hf Hf O Ta O Ta O O O Ta O O O O O Ta O Pm O Pm O O O Ta O Ta O O", "tags": "00010011011110000011101100110101000001010110010010111111110011111000000011221221212122212111122122222211211112222122112211212112221121111212111211111111111111111111111111", "positions_angstrom": [[3.497, 2.172, 6.504], [4.709, 10.22, 8.831], [0.591, 2.062, 8.866], [7.433, 2.577, 9.472], [2.102, 1.363, 6.514], [1.678, 7.81, 5.406], [0.819, 1.986, 10.452], [2.812, 3.52, 11.062], [9.574, 1.588, 8.522], [8.743, 0.664, 10.79], [6.816, 3.962, 9.974], [10.301, 6.31, 12.356], [5.432, 3.824, 10.828], [1.025, 2.388, 5.848], [9.637, 4.157, 6.597], [4.038, 8.484, 6.058], [7.383, 0.137, 8.473], [5.687, 0.768, 6.664], [5.175, 7.906, 10.761], [4.048, 4.514, 11.21], [10.091, 6.351, 10.756], [10.448, 8.305, 9.139], [4.619, 1.005, 9.798], [9.395, 5.2, 13.074], [1.365, 6.654, 7.786], [8.922, 6.267, 8.217], [7.864, 7.58, 10.219], [2.413, 7.965, 10.057], [2.509, 8.99, 6.164], [7.826, 4.519, 11.113], [2.26, 10.498, 5.639], [3.243, 1.008, 10.61], [4.19, 7.248, 8.434], [8.236, 1.189, 9.341], [9.948, 6.637, 5.871], [6.011, 10.142, 7.805], [7.526, 5.428, 6.177], [3.904, 7.302, 9.982], [5.747, 3.474, 6.578], [7.013, 9.245, 11.97], [4.978, 2.168, 7.118], [9.866, 7.719, 13.084], [1.387, 6.039, 12.663], [4.911, 2.234, 8.761], [9.001, 5.64, 6.725], [7.09, 3.936, 13.734], [5.216, 6.1, 6.538], [1.629, 1.094, 8.062], [2.569, 5.39, 13.531], [0.963, 3.523, 8.225], [6.704, 7.76, 11.392], [9.299, 7.146, 9.554], [6.249, 0.137, 12.191], [2.206, 2.054, 11.269], [8.276, 4.102, 12.641], [3.699, 5.758, 10.314], [3.983, 5.058, 12.754], [9.907, 9.88, 18.402], [6.573, 4.87, 8.631], [2.074, 9.091, 7.716], [9.192, 2.733, 12.508], [5.845, 0.902, 10.834], [9.874, 0.206, 13.157], [4.917, -0.04, 13.052], [8.847, 1.178, 12.325], [6.244, 4.941, 7.024], [4.938, 7.596, 7.066], [1.471, 7.997, 8.712], [6.199, 8.6, 7.338], [1.042, 6.544, 6.187], [1.518, 5.007, 5.904], [0.704, 3.779, 6.623], [0.968, 5.452, 18.544], [2.806, 0.297, 14.765], [6.273, 5.815, 22.432], [9.773, 3.292, 22.243], [6.428, 3.238, 20.157], [8.022, 4.7, 22.725], [8.018, 8.579, 24.178], [7.968, 2.054, 19.928], [6.272, 3.291, 22.241], [8.166, 4.478, 20.638], [2.772, 5.814, 22.434], [4.849, 7.576, 19.566], [4.522, 4.701, 22.724], [1.021, -0.548, 22.71], [8.025, 6.14, 24.245], [4.299, 6.214, 17.058], [9.771, 0.572, 22.424], [7.766, 7.184, 20.303], [2.98, 4.268, 18.426], [6.3, 0.042, 18.582], [4.384, 4.448, 20.634], [4.52, 8.58, 24.182], [4.522, 6.139, 24.248], [10.344, 1.949, 18.395], [6.269, 8.543, 22.229], [4.52, 3.326, 24.194], [9.772, 5.817, 22.423], [4.52, 0.884, 24.239], [9.772, 8.546, 22.227], [6.273, 7.29, 23.815], [4.414, 5.745, 18.984], [4.482, 9.791, 20.571], [2.772, 8.541, 22.228], [6.687, 3.008, 15.641], [9.719, 2.969, 20.152], [0.962, 9.461, 20.542], [8.239, 1.652, 16.797], [1.021, 4.7, 22.723], [9.772, 7.288, 23.81], [1.023, 3.326, 24.195], [1.021, 0.884, 24.241], [7.738, 8.589, 18.438], [2.772, 7.289, 23.816], [2.771, 0.567, 22.423], [5.106, 4.245, 15.554], [3.04, 4.664, 16.307], [9.772, 2.033, 23.823], [6.271, 2.033, 23.821], [2.809, 1.48, 18.672], [9.444, 8.534, 19.989], [8.02, 3.326, 24.197], [5.72, 2.573, 17.59], [2.77, 3.29, 22.24], [1.715, 6.314, 16.931], [4.76, 2.014, 20.042], [4.52, -0.549, 22.709], [1.017, 6.139, 24.245], [6.271, 0.567, 22.427], [8.189, -0.291, 17.4], [1.1, 0.416, 19.032], [8.021, 0.884, 24.243], [2.95, 8.462, 20.105], [1.041, 4.327, 20.37], [0.258, 1.871, 15.464], [7.636, 6.246, 17.199], [1.02, 8.579, 24.181], [2.78, 2.998, 20.132], [8.021, -0.546, 22.71], [8.066, 9.832, 20.676], [1.051, 1.762, 20.554], [6.367, 8.896, 19.999], [2.772, 2.033, 23.819], [2.09, 4.062, 14.349], [1.967, 2.025, 14.732], [2.472, 6.602, 19.555], [9.792, 2.994, 16.804], [6.323, 4.911, 18.983], [3.112, 2.561, 16.08], [0.882, 8.967, 15.203], [9.872, 9.174, 14.279], [4.228, -0.121, 16.901], [3.187, 6.296, 14.72], [6.013, 1.126, 15.26], [10.008, 6.792, 19.051], [7.358, 1.033, 12.958], [4.664, -0.126, 14.953], [1.931, 1.822, 12.817], [2.803, 8.157, 16.399], [8.467, 3.975, 15.953], [5.68, 6.246, 14.604], [6.643, 6.74, 12.615], [9.455, 4.326, 18.481], [0.917, 4.029, 16.899], [4.774, 1.147, 18.237], [8.544, 9.367, 15.581], [8.105, 5.869, 18.858], [2.326, 9.289, 18.41], [4.893, 8.519, 15.098]]}, "notes_on_the_results": {"known_limit": "Where our DFT code holds a lanthanide's 4f shell in the core, it uses pslibrary's PAW files with an added f projector. That projector was set by agreement with VASP, so a repeat in VASP isn't wholly independent. "}, "run_times": ["melt and quench of 2 cells with the learned potential PET-MAD, 64 runs (170 atoms): 2,063 to 6,745 s each on 4 vCPUs (AMD EPYC, Intel Xeon).", "r²SCAN relaxation in our DFT code, 128 runs (170 atoms): 132 to 729 s each on 16 vCPUs (AMD EPYC, Intel Xeon).", "HSE06 single point in our DFT code, 4 runs (170 atoms): 686 to 1,830 s each on 16 vCPUs (AMD EPYC, Intel Xeon)."]}